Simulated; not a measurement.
{"formula": "Ir3Sn7", "space_group": "Im-3m", "property": "pair of antisites", "of": {"defect": "Ir and Sn on each other's sites", "charge": 0}, "method": {"name": "r²SCAN supercell, relaxed in a fixed cell", "program": "dft", "known_error": "It wasn't checked against measurement; in seven tests a larger cell changed it by up to 0.34 eV, and may change it by more where the two atoms aren't neighbours or leave their sites."}, "notes": ["Two nearby atoms of unlike elements, from among Ir and Sn, were exchanged in a supercell of 60 atoms that repeats every 9.4 Å, and all atoms were relaxed in the fixed cell.", "An element's sites are numbered in the order in which the structure lists them.", "The values leave out spin–orbit coupling.", "The remaining notes are on the crystal's structure and ground state.", "r²SCAN puts grey tin, the reference for Sn, about 0.1 eV per atom too far below white tin, the metal (against the real difference in Mehl et al., arXiv:2010.07168). So a metal's formation energy can be about 0.1 eV too high for each Sn atom, as our fit to measured intermetallics also finds, with a wide scatter. That changes its energy above the hull only where elemental Sn is a competing phase."], "values": {"energy_to_exchange_two_nearby_atoms_eV": 3.64}, "structure": {"cell": {"a": 9.428}, "sites": [["Ir", "12e", 0.342, 0, 0], ["Sn", "12d", 0.25, 0, 0.5], ["Sn", "16f", 0.1648, 0.1648, 0.1648]], "relaxed_in": "r²SCAN", "starting_structure": "a measured one from the Crystallography Open Database"}, "ground_state": {"method": "r²SCAN", "program": "dft", "energy_above_hull_meV_per_atom": 23, "magnetic_order": "none"}, "notes_on_the_results": {"notes": ["The cheapest pair is Ir–Sn2 (2.76 Å), whose exchange takes 3.64 eV.", "The mean distance to the atoms that were nearest to each site goes from 2.80 to 2.93 Å with Sn on Ir's site (2 Ir and 7 Sn, which end at 2.61 to 3.27 Å) and from 2.77 to 3.02 Å with Ir on Sn2's site (2 Sn and 2 Ir, which end at 2.61 to 3.40 Å). The distances that shorten by 0.4 Å or more, to under 3.6 Å, are 2 Ir–Sn from 3.61 to 2.80 Å and 2 Sn–Sn from 3.61 to 3.15 Å. Besides, 2 Sn and 1 Ir move by 0.6 to 0.9 Å.", "A learned potential (PET-OMat) gave DFT its first guess, and found no other low minimum by pushing the atoms around this pair, leaving aside any in which it goes back. A further pair was relaxed only with that potential, which puts Ir–Sn1 (2.79 Å) higher, though it can misrank them.", "The remaining notes are on the crystal's structure and ground state.", "Spin–orbit coupling takes the ground state's density of states at the Fermi level from 0.09 to 0.18 per eV per atom."]}, "run_times": {"this_property": ["The learned potential PET-OMat, relaxations of a supercell with an antisite pair (60 atoms, 2 defect positions): 32 s on 16 vCPUs (AMD EPYC).", "r²SCAN relaxation in a fixed cell, 2 runs (60 atoms, 16 k-points): 59 s (4 steps) and 83 s (6 steps) on 16 vCPUs (AMD EPYC).", "r²SCAN single point, 4 runs: from 1.7 min (60 atoms, 16 k-points, spin-polarised) to 4.0 min (60 atoms, 147 k-points) on 16 vCPUs (AMD EPYC), summing to 9.4 min.", "r²SCAN single point (20 atoms, 48 k-points): 14 s on 4 vCPUs (AMD EPYC).", "Together these used 3.3 vCPU-hours.", "Its runs, timed or not, include those on the perfect crystal."]}}